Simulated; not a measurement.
{"formula": "BaDyFe4O7", "space_group": "P1", "property": "infrared spectrum", "method": {"name": "r²SCAN+U (U = 2.5 eV on Fe), from the harmonic vibrations at Γ and the Born charges, with those charges from Berry phases, and with the electronic permittivity in HSE06", "program": "our DFT code", "known_error": "In our tests of r²SCAN on 200 measured infrared and Raman lines of 41 crystals, half of the frequencies were within 1.6% and nine in ten within 7%, soft ones worst, but no intensity was compared with a measurement; none of those tests used our PAW files with 4f in the core or was on a magnet."}, "notes": ["In our tests HSE06's electronic permittivity was 5% below the measured one in MnO, and 7 to 25% below PBEsol+U's in four oxides.", "By symmetry, the optical modes are 36A, seen in both Raman and infrared spectra.", "Only a few kinds of bond are examined in naming a mode's motion, so it may also stretch others.", "The lines are at their harmonic, transverse frequencies. Stability away from Γ wasn't calculated. Intensities are areas, averaged over directions and for a mole of the formula as it's written. A relative one has the largest as 100. Only the main shares of the kinetic energy are given.", "The remaining notes are on the crystal's structure and ground state.", "Dy is calculated as trivalent, with its 4f electrons held in the core, so their moment and levels are left out. Its PAW file is pslibrary's, regenerated with an added f projector that was set by agreement with VASP.", "In our tests on oxides, the gap in r²SCAN with a U missed measured ones by 0.5 eV on average, and was about as often too wide as too narrow.", "r²SCAN+U can choose the wrong magnetic order, or give one to a crystal that really has none.", "With a U, an order of the d orbitals can distort a crystal far more than it really does."], "caution": "The crystal's structure or ground state is in some doubt; see the notes after the results.", "values": {"infrared_active_lines": 36, "strongest_line_cm-1": 386, "its_intensity_km_per_mol": 1255, "total_intensity_km_per_mol": 9106, "highest_polar_longitudinal_frequency_cm-1": 649, "lines": [{"frequency_cm-1": 56, "symmetry": "A", "relative_intensity": 9, "raman_active": true, "kinetic_energy": "Fe 37%, O 36%, Ba 23%"}, {"frequency_cm-1": 66, "symmetry": "A", "relative_intensity": 2, "raman_active": true, "kinetic_energy": "Fe 57%, Ba 26%, O 17%"}, {"frequency_cm-1": 89, "symmetry": "A", "relative_intensity": 7, "raman_active": true, "kinetic_energy": "Fe 42%, Ba 26%, O 23%"}, {"frequency_cm-1": 94, "symmetry": "A", "relative_intensity": 5, "raman_active": true, "kinetic_energy": "Fe 45%, Ba 36%"}, {"frequency_cm-1": 101, "symmetry": "A", "relative_intensity": 2, "raman_active": true, "kinetic_energy": "Ba 41%, Fe 41%"}, {"frequency_cm-1": 108, "symmetry": "A", "relative_intensity": 3, "raman_active": true, "kinetic_energy": "Fe 73%"}, {"frequency_cm-1": 115, "symmetry": "A", "relative_intensity": 1, "raman_active": true, "kinetic_energy": "Fe 39%, Dy 36%, Ba 15%"}, {"frequency_cm-1": 116, "symmetry": "A", "relative_intensity": 1, "raman_active": true, "kinetic_energy": "Fe 44%, Dy 25%, Ba 17%"}, {"frequency_cm-1": 127, "symmetry": "A", "relative_intensity": 0, "raman_active": true, "kinetic_energy": "Fe 38%, Dy 31%, Ba 20%"}, {"frequency_cm-1": 151, "symmetry": "A", "relative_intensity": 3, "raman_active": true, "kinetic_energy": "O 51%, Fe 30%"}, {"frequency_cm-1": 158, "symmetry": "A", "relative_intensity": 4, "raman_active": true, "kinetic_energy": "O 65%, Fe 29%"}, {"frequency_cm-1": 187, "symmetry": "A", "relative_intensity": 34, "raman_active": true, "kinetic_energy": "Fe 46%, O 34%, Dy 20%"}, {"frequency_cm-1": 198, "symmetry": "A", "relative_intensity": 34, "raman_active": true, "kinetic_energy": "Fe 42%, O 41%, Dy 17%"}, {"frequency_cm-1": 200, "symmetry": "A", "relative_intensity": 27, "raman_active": true, "kinetic_energy": "O 45%, Fe 40%"}, {"frequency_cm-1": 205, "symmetry": "A", "relative_intensity": 10, "raman_active": true, "kinetic_energy": "Fe 46%, O 41%"}, {"frequency_cm-1": 220, "symmetry": "A", "relative_intensity": 10, "raman_active": true, "kinetic_energy": "Fe 61%, O 28%"}, {"frequency_cm-1": 235, "symmetry": "A", "relative_intensity": 10, "raman_active": true, "kinetic_energy": "O 47%, Fe 44%"}, {"frequency_cm-1": 251, "symmetry": "A", "relative_intensity": 32, "raman_active": true, "kinetic_energy": "Fe 50%, O 44%"}, {"frequency_cm-1": 282, "symmetry": "A", "relative_intensity": 11, "raman_active": true, "kinetic_energy": "Fe 52%, O 47%"}, {"frequency_cm-1": 291, "symmetry": "A", "relative_intensity": 17, "raman_active": true, "kinetic_energy": "O 61%, Fe 35%"}, {"frequency_cm-1": 300, "symmetry": "A", "relative_intensity": 29, "raman_active": true, "kinetic_energy": "O 74%, Fe 25%"}, {"frequency_cm-1": 349, "symmetry": "A", "relative_intensity": 71, "raman_active": true, "kinetic_energy": "O 86%", "motion": "stretches Fe–O"}, {"frequency_cm-1": 386, "symmetry": "A", "relative_intensity": 100, "raman_active": true, "kinetic_energy": "O 85%", "motion": "stretches Fe–O"}, {"frequency_cm-1": 406, "symmetry": "A", "relative_intensity": 3, "raman_active": true, "kinetic_energy": "O 88%", "motion": "stretches Fe–O"}, {"frequency_cm-1": 409, "symmetry": "A", "relative_intensity": 5, "raman_active": true, "kinetic_energy": "O 90%", "motion": "stretches Fe–O"}, {"frequency_cm-1": 416, "symmetry": "A", "relative_intensity": 55, "raman_active": true, "kinetic_energy": "O 86%", "motion": "stretches Fe–O"}, {"frequency_cm-1": 441, "symmetry": "A", "relative_intensity": 21, "raman_active": true, "kinetic_energy": "O 86%", "motion": "stretches Fe–O"}, {"frequency_cm-1": 478, "symmetry": "A", "relative_intensity": 57, "raman_active": true, "kinetic_energy": "O 84%, Fe 16%", "motion": "stretches Fe–O"}, {"frequency_cm-1": 481, "symmetry": "A", "relative_intensity": 44, "raman_active": true, "kinetic_energy": "O 85%, Fe 15%", "motion": "stretches Fe–O"}, {"frequency_cm-1": 505, "symmetry": "A", "relative_intensity": 26, "raman_active": true, "kinetic_energy": "O 85%", "motion": "stretches Fe–O"}, {"frequency_cm-1": 510, "symmetry": "A", "relative_intensity": 5, "raman_active": true, "kinetic_energy": "O 91%", "motion": "stretches Fe–O"}, {"frequency_cm-1": 531, "symmetry": "A", "relative_intensity": 26, "raman_active": true, "kinetic_energy": "O 80%, Fe 20%", "motion": "stretches Fe–O"}, {"frequency_cm-1": 542, "symmetry": "A", "relative_intensity": 27, "raman_active": true, "kinetic_energy": "O 84%, Fe 16%", "motion": "stretches Fe–O"}, {"frequency_cm-1": 567, "symmetry": "A", "relative_intensity": 19, "raman_active": true, "kinetic_energy": "O 94%", "motion": "stretches Fe–O"}, {"frequency_cm-1": 588, "symmetry": "A", "relative_intensity": 14, "raman_active": true, "kinetic_energy": "O 95%", "motion": "stretches Fe–O"}, {"frequency_cm-1": 630, "symmetry": "A", "relative_intensity": 3, "raman_active": true, "kinetic_energy": "O 98%", "motion": "stretches Fe–O"}]}, "structure": {"cell": {"a": 6.166, "b": 6.319, "c": 6.326, "alpha": 118.41, "beta": 118.28, "gamma": 91.64}, "sites": [["Ba", "1a", 0, 0, 0], ["Dy", "1a", 0.2619, 0.759, 0.4994], ["Fe", "1a", 0.1282, 0.3603, 0.7472], ["Fe", "1a", 0.6144, 0.8694, 0.2494], ["Fe", "1a", 0.6202, 0.3909, 0.7], ["Fe", "1a", 0.6507, 0.3621, 0.2404], ["O", "1a", 0.0023, 0.0027, 0.5671], ["O", "1a", 0.0175, 0.5271, 0.0004], ["O", "1a", 0.0407, 0.4389, 0.4701], ["O", "1a", 0.4431, 0.0303, 0.4478], ["O", "1a", 0.5023, 0.4904, 0.981], ["O", "1a", 0.5359, 0.9899, 0.9817], ["O", "1a", 0.5822, 0.5855, 0.53]], "relaxed_in": "r²SCAN+U (U = 2.5 eV on Fe)", "starting_structure": "a calculated one from the Materials Project"}, "ground_state": {"method": "r²SCAN+U", "program": "our DFT code", "energy_above_hull_meV_per_atom": 50, "magnetic_order_without_4f_moments": "ferrimagnetic", "kind_of_order_is_decided_in_this_method": false}, "notes_on_the_results": {"notes": ["The Born charges, as means over directions and each element's atoms, are 2.74 for Ba, 4.36 for Dy, 2.32 for Fe and −2.34 for O. A line's dipole needn't follow from the mean Born charges, since their principal values run from 1.18 to 3.76 for Fe and from −3.13 to −1.55 for O.", "The remaining notes are on the crystal's structure and ground state.", "The crystal's relaxation began in space group I-4 with 13 atoms in the primitive cell, and didn't keep that symmetry.", "Another structure of this formula, one from the Materials Project in space group P2_1, lies 5 meV per atom below the crystal.", "The lowest calculated mixture of competing phases rests on the fitted energy of Fe, with which that metal's compounds are usually off by 0.1 eV for each of its atoms, and seldom by over 0.3. Alloys and other metal-rich compounds of Fe are left out in r²SCAN+U, and one of them might lower the mixture.", "The magnetic order is undecided, since the lowest states are too close to rank with confidence."]}, "run_times": {"this_property": ["Our DFT code, r²SCAN+U finite-difference Γ-point phonons with their ground state (13 atoms, 108 k-points, spin-polarised): 50 min on 16 vCPUs (AMD EPYC).", "Our DFT code, r²SCAN+U single point with Berry-phase polarisation, 79 runs (13 atoms, 5×5×5 k-mesh, spin-polarised): 14 to 51 s each on 16 vCPUs, summing to 42 min.", "Our DFT code, HSE06 single point (13 atoms, 3×3×3 k-mesh, spin-polarised): 4.0 min on 16 vCPUs (Intel Xeon).", "Our DFT code, HSE06 DFPT permittivity and Born charges with their ground state (13 atoms, 3×3×3 k-mesh, spin-polarised): 75 min on 16 vCPUs (Intel Xeon).", "Together these used 45 vCPU-hours."]}}